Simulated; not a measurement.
{"what": "Modifying a surface, as before an etch: added HF, on fluorinated anatase TiO₂(001), with 4.7 terminal F per nm²", "coverage": "8 HF molecules in the cell, which is 6.2 per nm², or 8/9 for each (1×1) cell of the unreconstructed face", "series": "The coverage changes, through 1, 2, 4, 6 and 8 in the cell.", "method": "Plane-wave PAW DFT in our DFT code, with a smooth cutoff centred on 570 eV, a Γ-centred 2×2 mesh, a dipole correction, and Gaussian smearing of 0.02 eV, extrapolated to zero. Slabs and gases were relaxed in r²SCAN+rVV10. RPBE, rev-vdW-DF2 and HSE06 are single points on the r²SCAN+rVV10 structures and lattice, and of those only rev-vdW-DF2 has dispersion. The cell keeps the untreated lattice, so a modified layer can be strained. Energies have no zero-point, thermal or spin–orbit terms, and none is a barrier. Each slab's energy had a search for lower electronic states, spin-polarised ones included (a lighter one in HSE06). Each gas is the lowest of a few shapes, in each functional's own lowest spin, which needn't be the measured ground state.", "starting_surface": "Ti₃₆F₁₂O₆₆, over 128.3 Å². The slab was cut from the bulk crystal, with 4 trilayers, of which the lowest 2 are held. In every third row of its Ti–O–Ti bridges each O was exchanged for two F, at places that were sought with the learned potential PET-MAD and ranked in r²SCAN+rVV10. Its back has the same ending, which is held too. The spacing of the opened rows is this cell's, and the slab leaves out the real clean face's reconstruction.", "search": "Basin hopping with short anneals, on the learned potentials PET-MAD-XS and PET-MAD-S (1.6), which have no spin, tried 11,676 structures, with the added atoms on the surface, in its bonds and beneath it. From the lowest, 200 more were tried on another learned potential. The surface's own atoms could move, but none was added or lost. A structure didn't count if a molecule had come off (but for a hydride that hydrogen bonds hold), if two like added atoms had bonded, if one lay among the held atoms, or if it stood over 6 Å above the starting top. DFT calculated 20 of them and relaxed 15, with PET-MAD-S choosing the optimiser's steps. The lowest in this cell needn't be the real surface's form, nor one that it can reach.", "known_errors": "This surface's values haven't been checked against measurements. On elemental metals, r²SCAN+rVV10 overbound 14 measured adatoms by a mean 12% of their bonds (0.41 eV), and RPBE erred by 5%. Against nine measured enthalpies of reactions among main-group gases, the bare electronic energies were off by a mean 2% (0.16 eV) in r²SCAN+rVV10, 8% in RPBE, 5% in rev-vdW-DF2 and 2% in HSE06. Against four of tungsten's fluorides, which also lack spin–orbit coupling, r²SCAN+rVV10 overbound by a mean 7% (0.9 eV). Removal energies haven't been checked against measurements, and aren't etch rates. They can jump by several eV between coverages, with how well the hole heals. Of about 1,600 whose remaining atoms another calculation also reached, a fifth were over 10% lower with the rest in its lowest known form. RPBE's removal energies can be far below the others'. In one test each on Si, TiN and HfO₂, relaxing the slabs in RPBE at its own volume raised them by 1, 5 and 19% (up to 0.65 eV), which closed under a fifth of that difference. A second search, twice as hard and from another seed, ended over 0.05 eV a cell above or below the first in 3 of 78 plain overlayers, and in 33 of 76 rebuilt layers. Those 33 differed by a median 3% of the mean reaction energy (0.04 eV), and four by over 10%. On the same structures and one k-point, VASP differed from our DFT code by a mean 0.7% in both 173 reaction energies (0.01 eV) and 100 removal energies (0.03 eV). Lower structures can still have been missed. A rebuilt layer's shift of levels depends on the structure that its search ended in, which all the methods share. In 76 such layers a second search moved it by a mean 22% (0.24 eV) in r²SCAN+rVV10, and by up to 2 eV, with a change of sign. It moved 78 plain overlayers' shifts by a mean 4%, and seven of those by 0.05 to 0.5 eV.", "lowest_structure_in_r²SCAN+rVV10": "Back bonds broken in the cell: 5. Added atoms that lie beneath a neighbour, other than H on N, O or a halogen: 0. Still whole: 0 of the 8 HF. Formed, and still on the surface: 2 H₂O (1 bonded to an atom of the surface) and 1 H₃O⁺.", "reaction_energies_eV (negative is downhill)": [{"reaction": "HF(g) → HF(surface, split or whole)", "mean_from_the_starting_surface": {"r²SCAN+rVV10": -1.26, "RPBE": -0.57, "rev-vdW-DF2": -1.05, "HSE06": -0.95}, "methods_on_its_sign": "they agree", "mean_from_6_to_8_in_the_cell": {"r²SCAN+rVV10": -1.15, "RPBE": -0.47, "rev-vdW-DF2": -0.91, "HSE06": -0.8}}], "taking_off_an_atom": {"about": "The energy to take one atom of the surface into the gas, alone or with ligands from within 5 Å. PET-MAD-S ranked up to 12 unlike atoms that have enough within that reach, mostly with only their own and the nearest others, and DFT relaxed what the easiest of those left behind. That had no further search, so each value is an upper bound on its reaction's energy in this cell. A lone atom was taken from a modified site. Bonds and moves are net changes, since a like atom can drop into the hole. Only these products were tried.", "from_this_surface": [{"leaves_as": "TiF₄(g)", "its_unpaired_electrons_in_r²SCAN+rVV10": 0, "energy_eV": {"r²SCAN+rVV10": 2.98, "RPBE": 0.06, "rev-vdW-DF2": 2.11, "HSE06": 1.76}, "methods_on_the_sign": "they agree", "bonds_cut": {"Ti–O": 3, "Ti–F": 3}, "its_ligands": "It had 3 of its 4 ligands, and took 1 from other atoms.", "atoms_tried": 9, "largest_move_of_the_rest_Å": 3.48}, {"leaves_as": "H₂O(g)", "its_unpaired_electrons_in_r²SCAN+rVV10": 0, "energy_eV": {"r²SCAN+rVV10": 0.97, "RPBE": 0.56, "rev-vdW-DF2": 0.89, "HSE06": 0.79}, "methods_on_the_sign": "they agree", "its_ligands": "It had 2 of its 2 ligands already.", "atoms_tried": 5, "largest_move_of_the_rest_Å": 0.98}]}, "the_modified_layer": {"about": "All in r²SCAN+rVV10, as means over each group. For the surface's own atoms, two numbers are the values before and after the modification. Bonds are judged by distance. A back bond joins two of the starting surface's atoms, other than H and terminal groups, and counts as broken once it's 25% longer or another atom has gone into it. ICOHP (more negative for a stronger covalent bond, and not a bond energy) and the bond order ICOBI come from our DFT code's own, still provisional projection, and compare only between bonds of the same elements. Bader's charges are left out where their basins are in doubt. Löwdin's depend on the projection, and show only trends.", "added_atoms": [{"atoms": "6 F, bonded to 2 Ti", "height_over_those_Å": -0.01, "Bader_charge_e": -0.73, "Löwdin_charge_e": -0.47, "F–Ti": {"length_Å": 1.955, "range_Å": [1.87, 2.05], "ICOHP_eV": -3.44, "ICOBI": 0.39}}, {"atoms": "2 F, bonded to 1 Ti", "height_over_those_Å": 1.83, "Bader_charge_e": -0.71, "Löwdin_charge_e": -0.48, "F–Ti": {"length_Å": 1.873, "ICOHP_eV": -4.61, "ICOBI": 0.61}}, {"atoms": "8 H, bonded to 1 O", "height_over_those_Å": -0.07, "Bader_charge_e": 0.66, "Löwdin_charge_e": 0.43, "H–O": {"length_Å": 0.991, "range_Å": [0.96, 1.03], "ICOHP_eV": -8.91, "ICOBI": 0.71}}], "lowest_and_highest_added_atom_over_the_starting_top_Å": [-1.7, 1.33], "mean_distance_to_the_nearest_like_added_atom_Å": {"H": 1.96, "F": 3.11}, "the_surface's_atoms": [{"atoms": "1 O, bonded to 1 H of the added atoms", "rise_Å": 0.18, "Bader_charge_e": [-1.21, -1.26], "change_of_Löwdin_charge_e": 0.0, "back_bonds_an_atom": {"before": 3.0, "kept": 3.0}, "kept_back_bonds": {"to": "Ti", "length_Å": [1.96, 2.143], "ICOHP_eV": [-4.05, -2.48], "ICOBI": [0.598, 0.334]}}, {"atoms": "1 O, bonded to 2 H of the added atoms", "rise_Å": 1.3, "Bader_charge_e": [-1.08, -1.23], "change_of_Löwdin_charge_e": -0.04, "back_bonds_an_atom": {"before": 2.0, "kept": 1.0, "broken": 1.0}, "kept_back_bonds": {"to": "Ti", "length_Å": [1.825, 2.049], "ICOHP_eV": [-5.91, -3.33], "ICOBI": [0.906, 0.452]}}, {"atoms": "1 lifted O, bonded to 2 H of the added atoms", "rise_Å": 2.38, "Bader_charge_e": [-1.08, -1.2], "change_of_Löwdin_charge_e": -0.04, "back_bonds_an_atom": {"before": 2.0, "kept": 0.0, "broken": 2.0}}, {"atoms": "1 lifted O, bonded to 3 H of the added atoms", "rise_Å": 2.11, "Bader_charge_e": [-1.08, -1.24], "change_of_Löwdin_charge_e": 0.1, "back_bonds_an_atom": {"before": 2.0, "kept": 0.0, "broken": 2.0}}, {"atoms": "4 Ti, bonded to 1 F of the added atoms", "rise_Å": 0.05, "Bader_charge_e": [2.34, 2.4], "change_of_Löwdin_charge_e": 0.01, "back_bonds_an_atom": {"before": 4.2, "kept": 4.2}, "kept_back_bonds": {"to": "O", "length_Å": [1.915, 1.938], "ICOHP_eV": [-4.64, -4.46], "ICOBI": [0.703, 0.657]}}, {"atoms": "5 Ti, bonded to 2 F of the added atoms", "rise_Å": 0.0, "Bader_charge_e": [2.34, 2.44], "change_of_Löwdin_charge_e": 0.07, "back_bonds_an_atom": {"before": 4.4, "kept": 3.4, "broken": 1.0}, "kept_back_bonds": {"to": "O", "length_Å": [1.936, 1.934], "ICOHP_eV": [-4.27, -4.35], "ICOBI": [0.627, 0.65]}}], "broken_back_bonds_in_the_cell": 5, "held_by_hydrogen_bonds_alone": {"H₂O": 1, "H₃O⁺": 1}}, "levels_eV": {"about": "The edges are the highest filled and lowest empty levels on the mesh, from the vacuum over the top face. The whole slab's are often states of its untreated back, so the upper half's take only levels with a third or more of their weight above about the starting slab's middle, and can jump by 1 eV or more as a level crosses that share. They are a thin slab's, which may be surface states, and aren't the bulk's ionisation energy or electron affinity.", "edges": {"r²SCAN+rVV10": {"before": {"whole_slab": [-8.92, -6.04], "upper_half": [-8.92, -6.04]}, "after": {"whole_slab": [-8.16, -5.59], "upper_half": [-8.16, -5.59]}}, "HSE06": {"before": {"whole_slab": [-9.75, -5.72], "upper_half": [-9.75, -5.72]}, "after": {"whole_slab": [-8.98, -5.29], "upper_half": [-8.98, -5.29]}}}, "rise_of_the_vacuum_level_over_the_held_atoms'_potential": {"r²SCAN+rVV10": -0.45, "RPBE": -0.4, "rev-vdW-DF2": -0.42, "HSE06": -0.45}}, "other_structures": {"others_that_r²SCAN+rVV10_relaxed_to_within_0.01_to_0.2_eV_a_cell": 2, "some_with_other_sites_or_bonds (which needn't be the next lowest)": [{"r²SCAN+rVV10_energy_above_this_one_eV_a_cell": 0.37, "added_atoms": "7 H bonded to 1 O; 3 F bonded to 1 Ti; 3 F bonded to 2 Ti; 1 F bonded to 1 H; 1 F bonded to 3 Ti, with at least one of those over 0.6 Å above it; 1 H bonded to 1 F. Broken bonds of the surface's own: 6. New ones: 1."}, {"r²SCAN+rVV10_energy_above_this_one_eV_a_cell": 2.63, "added_atoms": "5 H bonded to 1 F; 3 F bonded to 2 Ti; 3 H bonded to 1 O; 2 F bonded to 1 H; 2 F bonded to 1 Ti; 1 F bonded to 1 H and 1 Ti. Broken bonds of the surface's own: 0."}]}, "structure": {"about": "Relaxed in r²SCAN+rVV10, in Cartesian Å, and without its 57 deepest atoms.", "cell": [[11.325, 0.0, 0.0], [0.0, 11.325, 0.0], [0.0, 0.0, 30.0]], "added": ["H 8.94 11.20 13.45", "H 10.33 10.54 13.41", "H 6.60 2.87 13.07", "H 10.54 1.23 13.06", "H 5.02 3.23 13.02", "H 6.18 4.43 13.02", "H 10.85 2.85 12.96", "F 7.57 1.97 12.45", "F 3.94 2.23 12.41", "F 7.65 7.49 10.77", "F 3.66 7.48 10.69", "F 0.00 3.72 10.67", "F 11.32 7.50 10.61", "F 7.53 3.74 10.61", "H 5.65 8.07 10.52", "F 3.77 3.75 10.41"], "others": ["O 9.87 0.03 13.66", "O 5.90 3.54 13.38", "O 11.05 1.99 12.57", "F 7.84 9.39 12.53", "F 3.63 9.24 12.52", "F 11.20 9.23 12.47", "F 11.27 5.57 12.42", "F 7.19 5.50 12.38", "F 3.96 5.41 12.37", "O 0.00 11.32 10.89", "O 3.92 11.29 10.84", "Ti 3.66 9.53 10.78", "Ti 7.67 9.52 10.75", "O 7.36 11.26 10.73", "Ti 11.32 9.53 10.70", "Ti 0.01 5.63 10.65", "Ti 3.79 1.74 10.64", "Ti 3.76 5.61 10.61", "Ti 7.54 1.70 10.58", "Ti 7.57 5.61 10.57", "Ti 0.01 1.73 10.56", "O 5.66 9.04 10.43", "O 1.87 9.42 10.27", "O 1.90 1.86 10.25", "O 9.43 5.60 10.25", "O 9.45 9.42 10.24", "O 1.87 5.60 10.23", "O 5.66 1.96 10.21", "O 9.41 1.84 10.21", "O 5.64 5.76 10.19", "O 3.81 9.41 8.70", "O 7.51 9.37 8.69", "O 11.32 9.41 8.64", "O 0.00 1.82 8.63", "O 7.54 5.62 8.63", "O 3.77 1.80 8.61", "O 11.31 5.60 8.61", "O 7.54 1.84 8.59", "O 3.75 5.65 8.58", "Ti 1.89 9.38 8.25", "Ti 9.43 9.38 8.25", "Ti 1.91 1.86 8.24", "Ti 5.65 1.88 8.24", "Ti 9.41 1.86 8.24", "Ti 9.45 5.62 8.21", "Ti 1.87 5.62 8.21", "Ti 5.62 5.63 8.21", "Ti 5.66 9.39 8.21", "O 5.67 11.28 7.87", "O 9.41 11.28 7.86", "O 1.89 11.28 7.86", "O 9.43 7.50 7.82", "O 1.88 7.51 7.82", "O 1.89 3.74 7.82", "O 5.64 3.75 7.81", "O 9.43 3.74 7.81", "O 5.66 7.51 7.80"]}, "run_times": ["r²SCAN+rVV10 relaxation of the starting surface in our DFT code, with other functionals' single points (114 atoms): 867 s on 16 vCPUs (AMD EPYC).", "r²SCAN+rVV10 relaxations of a gas in our DFT code, with other functionals' single points, 3 runs (2 to 5 atoms): 167 to 1,851 s each on 8 vCPUs (AMD EPYC).", "relaxations with the treatment undone, on the learned potential PET-MAD-S (1.6): 83 s on 16 vCPUs (Intel Xeon).", "HSE06 single points in our DFT code, from r²SCAN+rVV10's states (114 atoms): 2,371 s on 32 vCPUs (Intel Xeon).", "basin hopping on the learned potentials PET-MAD-XS and PET-MAD-S (1.6), 2 runs (130 atoms): 3,123 to 4,372 s each on 16 vCPUs (Intel Xeon).", "random changes to structures, with no calculation: 9 s on 4 vCPUs (Intel Xeon).", "relaxations with a learned potential, and not DFT (130 atoms): 40 s on one shared H100.", "r²SCAN+rVV10 relaxations of a coverage's candidates in our DFT code, with other functionals' single points (130 atoms): 4,542 s on 16 vCPUs (AMD EPYC).", "r²SCAN+rVV10 relaxations of the surfaces that products leave behind, in our DFT code, with other functionals' single points (125 atoms): 4,389 s on 16 vCPUs (Intel Xeon).", "HSE06 single points in our DFT code, from r²SCAN+rVV10's states (130 atoms): 127 s on one H100."]}